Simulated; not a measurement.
{"formula": "Sr2Ag3Sn2", "space_group": "C2/m", "property": "Mössbauer parameters", "of": {"nucleus": "119Sn"}, "method": {"name": "r²SCAN", "program": "dft", "known_error": "In our tests its isomer shifts missed 27 measured ones by 0.12 mm/s on average, and its splittings were typically a quarter off, and too large for tin(II)."}, "notes": ["The parameters are for atoms at rest. Velocities are for the γ ray of 23.87 keV. The splitting has the sign of eQVzz, for the excited level's tabulated quadrupole moment Q of −132 mb (Stone, IAEA, INDC(NDS)-0833, 2021).", "The isomer shift is against CaSnO₃ or SnO₂, from the density at the nucleus by a straight line that is fitted to the measured shifts of 27 sites. How well it ranks similar crystals hasn't been tested.", "Spin–orbit coupling is left out, which can move the gradients at and beside Sn. In our tests it moved some heavy elements' by next to nothing, and Bi's in Bi₂Se₃ by over half.", "Where the asymmetry is near 1, the signs and Vzz's axis say little."], "structure": {"cell": {"a": 11.717, "b": 4.717, "c": 7.338, "beta": 115.08}, "sites": [["Sr", "4i", 0.3507, 0, 0.2481], ["Ag", "2a", 0, 0, 0], ["Ag", "4i", 0.0918, 0, 0.4202], ["Sn", "4i", 0.3637, 0, 0.7749]], "relaxed_in": "r²SCAN", "starting_structure": "a calculated one from the Alexandria database"}, "values": {"sites": {"Sn": {"isomer_shift_mm_per_s": 2.04, "quadrupole_splitting_mm_per_s": 1.66, "Vzz_1e21_V_per_m2": 17.4, "asymmetry": 0.97}}}, "ground_state": {"method": "r²SCAN", "program": "dft", "energy_above_hull_meV_per_atom": 89, "magnetic_order": "none"}, "notes_on_the_results": {"notes": ["At Sn the asymmetry is so near 1 that the quadrupole splitting and Vzz have no sign.", "By Löwdin's projections, Sn's valence shell holds 1.47 s and 3.19 p electrons, of which the p orbital along the axis of Vzz holds 1.21 electrons, and the two across it 0.99 each on average. These counts move charge from anions to cations, so they compare only between sites with like neighbours, and to about 0.03 electron. In our tests such counts followed large changes of a gradient, but not always those of about 10%. In a few test crystals an s electron was worth about +3.6 mm/s of shift, and a p electron −0.4."]}, "run_times": {"this_property": ["r²SCAN single point with electric field gradients, 2 runs (7 atoms): 20 s (1,152 k-points) and 28 s (2,112 k-points) on 16 vCPUs.", "r²SCAN single point (7 atoms, 525 k-points): 14 s on 16 vCPUs (AMD EPYC).", "Together these used 17 vCPU-minutes."]}}